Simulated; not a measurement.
{"formula": "ScFe2GeC", "space_group": "Cmcm", "property": "magnetic ground state among collinear orders", "method": {"name": "r²SCAN", "program": "dft", "known_error": "On metals of V to Ni other than oxides and halides in our tests, it told rightly whether a magnet has a net moment or is an antiferromagnet in 82 of 96, made strong magnets' net moments 14% too large on average, and gave moments to 13 of 22 that have no magnetic order. Its competing phases and elements may have used any of our builds. Put on one zero, their energies agreed within 0.13 meV per atom in nine of ten, but about one magnetic run in fifty ended in another state."}, "notes": ["The moments are spins alone, and a site's is that within a sphere whose radius is about 0.4 of its atom's shortest bond.", "r²SCAN puts the magnetic metals Cr, Fe and Co too low in energy beside many of their compounds, so one that has been made can seem unstable, most of all where that element is among its competing phases.", "Plain r²SCAN's moments in the antiferromagnetic metals that we tested were about right where the measured ones are large, but 1 to 2 μB too high where those are about 2 μB or less. Plain r²SCAN also gives moments, small or large, to many metals that have no magnetic order."], "caution": "Some of these results are doubtful; see the notes after them.", "structure": {"cell": {"a": 3.405, "b": 10.878, "c": 7.05}, "sites": [["Sc", "4c", 0, 0.4693, 0.25], ["Fe", "8f", 0, 0.1603, 0.0504], ["Ge", "4c", 0, 0.7413, 0.25], ["C", "4a", 0, 0, 0]], "relaxed_in": "r²SCAN", "starting_structure": "a calculated one from the Alexandria database"}, "values": {"magnetic_order": "antiferromagnetic", "kind_of_order_is_decided_in_this_method": true, "net_moment_μB_per_formula_unit": 0.0, "site_moments_μB": {"Fe": [1.79, -1.79], "Ge": [0.08, -0.08]}, "list_of_orders": [{"order": "the ground state's order (spins opposed in none of the Fe–Fe pairs at 2.69 Å, none at 2.81 Å and all at 3.56 Å)", "energy_meV_per_magnetic_atom": -163}, {"order": "spins opposed in all of the Fe–Fe pairs at 2.69 Å, none at 2.81 Å and all at 3.56 Å", "energy_meV_per_magnetic_atom": -77}, {"order": "spins opposed in all of the Fe–Fe pairs at 2.69 Å, all at 2.81 Å and all at 3.56 Å", "energy_meV_per_magnetic_atom": -53}, {"order": "spins opposed in none of the Fe–Fe pairs at 2.69 Å, all at 2.81 Å and none at 3.56 Å (1.4 μB on Fe)", "energy_meV_per_magnetic_atom": -8.9}, {"order": "parallel spins (1.2 μB on Fe)", "energy_meV_per_magnetic_atom": 0}]}, "ground_state": {"method": "r²SCAN", "program": "dft", "energy_above_hull_meV_per_atom": 59}, "notes_on_the_results": {"notes": ["By their coarse meshes of k-points, the list's energies can be several meV off.", "Spins are parallel out to 3.41 Å, and opposed in all of the Fe–Fe pairs at 3.56 Å and in none at 4.24 Å. The spins form (010) layers 1.9 to 3.5 Å apart, two up and two down.", "This is the lowest state found from 26 collinear starts. The list's distances and energies, per Fe, are from rougher runs with fewer k-points, on one structure close to the final one. With the two compared states relaxed and with the full k-points, this state lies 145 meV per Fe below parallel spins. The list leaves out further states, from +93 up."]}}